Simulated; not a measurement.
{"film": "amorphous In–Ga–Zn oxide (In:Ga:Zn = 1:1:2)", "defect": "one added H", "method": "Plane-wave PAW DFT in VASP 6.6.1, with the potentials In_d, Ga_d_GW, Zn, O and H, at 450 eV, in a periodic amorphous cell of about 72 metal atoms, made self-consistent at the one k-point (¼, ¼, ¼). Each run begins with a rough one in PBEsol, which in a charged cell gives a BRMIX warning, as it starts from neutral atoms. Every run is a single point at a structure that r²SCAN relaxed in our DFT code, in a cell that a learned potential had quenched. A defect's structure is a minimum from a search about one site. It needn't be the lowest there, nor its charge the stable one. The cell has one defect for about 100 O, and a uniform background cancels any charge. Its O are matched to the perfect film's by the least movement, which also names any vacant site, and a distance from the defect is from the nearest of that site and its H. r²SCAN and LAK are meta-GGAs, and HSE06 is a screened hybrid. A quadrupole coupling, as NMR sees it, is C_Q = eQV_zz/h, where V_zz is the largest principal value in size of the electric field gradient at the nucleus, with the atoms at rest and no spin. η is that tensor's asymmetry, from 0 to 1, and near 1 the sign of C_Q means little. Q is 2.85783 for ²H, −25.58 for ¹⁷O, 772 for ¹¹⁵In, 107 for ⁷¹Ga and 122 for ⁶⁷Zn, in mb (Pyykkö, Mol. Phys. 116, 1328, 2018), the last good to 8%. The cores are frozen, so their polarisation is left out. The atoms described are any H, any hydroxyl's O, the nearest metal to any H on metal and, where electrons are trapped, the nearby metal or pair of metals whose spheres gain most s electrons in r²SCAN. Beside an H, those must also match the metals that hold the electrons in our DFT code. If that leaves no O or no metal, the most changed one is added, which is that within 4 Å whose 1s level the defect moves most, up or down. In, Ga and Zn count as bonded to O within 2.65, 2.35 and 2.5 Å, and to H within 2.45, 2.2 and 2.25, and H to O within 1.3.", "film's_making": "The film is modelled by 8 cubic, periodic and stoichiometric cells of 162 atoms, with no surface and no hydrogen of their own. A learned potential cooled each from a melt, at 30 K/ps from 1,900 to 700 K, at no pressure. Most compositions were cooled more slowly, but those like this one then tend to crystallise. r²SCAN relaxed the cells to zero pressure, though a cube keeps a shear stress of about 1 GPa, and aged them: it put a vacancy (neutral, and +2) or a proton at each O, or a hydride beside each metal atom, relaxed, undid that and relaxed again, and kept any form that was over 0.04 eV lower with no O–O or metal–metal bond. A wider search can still find lower ones. A sputtered or ALD film isn't made so, and its structure may differ.", "known_errors": "Against PySCF's r²SCAN with all electrons in 11 small molecules, the gradients at In, Ga and Zn were on average 10 to 12% too small with the usual potentials, and 2 to 4% with semicore ones, which free the next s and p shells. With either they were about 4% too small at O, and 3% too large at H. In four cells of amorphous InGaZnO₄, semicore potentials raised In's by 10%, Ga's by 9% and Zn's by 4%. No value here is corrected for that. In five defects' cells with the usual potentials, a cutoff of 600 eV or four k-points moved an element's in r²SCAN by under 1% on average. No larger cell was tried, and no second code has repeated a film.", "lab_check": "Against seven measured couplings of Zn, Ga and O in crystalline oxides and hydroxides, r²SCAN's median miss was 20%, which misses our bar of 15%, LAK's 20% and HSE06's 18%. r²SCAN's were 20 to 26% too small at three Ga, 43% at the one Zn, and up to 17% too large at three O. With semicore potentials, which we tried afterwards, its median miss was 18%. We found none at In or H, or in a film.", "series": "Quadrupole couplings: added H atoms in amorphous In–Ga–Zn oxide (In:Ga:Zn = 1:1:2)", "cell": {"name": "cell 1, site 81", "atoms_with_no_defect": "In18 Ga18 Zn36 O90", "side_Å": 12.81, "film's_density_g/cm³": 5.67}, "charge": "+1", "hydrogen_is": "a hydroxyl", "atoms_within_4_Å_of_the_defect_or_described_below,_by_their_numbers_in_this_cell,_xyz_in_Å": "H 162: 0.00 0.00 0.00; O 77: -0.51 -0.84 -0.08; O 93: 1.32 1.09 -0.31; Zn 49: 1.13 -1.98 -0.28; Zn 51: -1.87 -0.94 1.28; Ga 23: 0.16 2.08 -1.41; O 133: -1.56 1.62 -1.47; O 123: -0.28 2.11 1.90; In 9: -2.26 -0.37 -1.74; Ga 21: 2.46 0.44 -1.69; O 91: 2.07 -1.35 -1.84; O 94: -3.24 -0.07 0.07; O 159: 2.14 -2.00 1.42; O 81: 1.13 1.44 -2.87; In 1: 1.54 2.92 0.97; O 99: -0.91 -0.90 -3.20; Ga 18: 0.83 1.26 3.13; O 132: 0.58 -0.48 3.49; Zn 63: 3.27 -0.29 1.46; Zn 39: -2.97 2.02 -0.17; O 142: 2.47 1.40 2.25; O 74: -2.35 -0.05 2.89; O 134: 0.19 -3.72 -0.32; O 84: -1.80 -3.08 1.41; Zn 68: -2.07 1.92 2.75; O 103: 0.55 3.83 -0.85", "about_this_form": ["A wider search in r²SCAN has since found a lower form at this site and charge."], "nuclei": [{"nucleus": "²H of atom 162", "is": "a hydroxyl's H", "neighbours_(and_how_many_O_each_metal_has)": "nearest O at 0.988 and 1.74 Å; its O has Zn at 1.92 Å (4 O), Zn at 2.01 Å (4 O), In at 2.45 Å (6 O)", "C_Q_MHz": {"r²SCAN": 0.224, "LAK": 0.222, "HSE06": 0.225}, "η": {"r²SCAN": 0.03, "LAK": 0.03, "HSE06": 0.03}}, {"nucleus": "¹⁷O of atom 77", "is": "a hydroxyl's O", "neighbours_(and_how_many_O_each_metal_has)": "Zn at 1.92 Å (4 O), Zn at 2.01 Å (4 O), In at 2.45 Å (6 O); H at 0.988 Å", "from_the_defect_Å": 0.99, "in_the_perfect_film": "Zn at 1.84 Å (3 O), Zn at 1.95 Å (4 O), Zn at 2.16 Å (5 O), In at 2.21 Å (6 O)", "moved_from_there_Å": 0.63, "in_the_perfect_film_in_r²SCAN": {"C_Q_MHz": 2.63, "η": 0.82}, "C_Q_MHz": {"r²SCAN": -4.57, "LAK": -4.82, "HSE06": -4.65}, "η": {"r²SCAN": 0.6, "LAK": 0.52, "HSE06": 0.6}}, {"nucleus": "⁶⁷Zn of atom 51", "is": "the most changed metal within 4 Å", "neighbours": "O at 1.90, 1.92, 2.02 and 2.15 Å; nearest metal Zn at 2.92 Å", "from_the_defect_Å": 2.46, "in_the_perfect_film": "O at 1.84, 1.85 and 2.03 Å; nearest metal Zn at 2.96 Å", "moved_from_there_Å": 0.45, "in_the_perfect_film_in_r²SCAN": {"C_Q_MHz": 46.9, "η": 0.99}, "C_Q_MHz": {"r²SCAN": -27.3, "LAK": -27.6, "HSE06": -28.5}, "η": {"r²SCAN": 0.73, "LAK": 0.74, "HSE06": 0.69}}], "other_atoms_within_4_Å": {"columns": "the atom (and its neighbours), its distance from the defect in Å, C_Q in MHz in the perfect film in r²SCAN, the same here in r²SCAN, LAK and HSE06, and η here in r²SCAN", "rows": ["O 93 (InGa2) 1.74 -4.00 -3.86 -3.73 -3.97 0.44", "Zn 49 (4 O) 2.30 15.6 12.5 12.7 12.8 0.90", "Ga 23 (4 O) 2.52 -22.8 -18.4 -18.5 -19.2 0.87", "O 133 (InGaZn) 2.69 -3.82 4.31 -4.05 -4.47 1.00", "O 123 (InGaZn) 2.86 4.96 5.64 5.28 5.87 0.35", "In 9 (6 O) 2.87 -182 -256 -255 -270 0.83", "Ga 21 (5 O) 3.02 23.0 23.3 23.7 24.1 0.49", "O 91 (InGaZn) 3.08 5.93 6.00 5.65 6.20 0.12", "O 94 (In2Zn2) 3.24 -2.06 -1.63 1.52 -1.84 0.96", "O 159 (GaZn3) 3.26 2.41 2.66 2.60 2.70 0.49", "O 81 (Ga2Zn2) 3.40 3.37 -3.31 -3.15 -3.42 0.94", "In 1 (6 O) 3.44 -158 -174 -173 -184 0.39", "O 99 (InGaZn) 3.45 4.86 4.85 4.53 5.07 0.63", "Ga 18 (4 O) 3.48 15.8 15.9 15.7 16.3 0.50", "O 132 (Ga2Zn) 3.57 4.39 4.82 4.45 5.04 0.27", "Zn 63 (4 O) 3.59 20.3 -23.0 23.4 -23.9 0.99", "Zn 39 (5 O) 3.60 -18.2 -24.2 -24.6 -25.1 0.70", "O 142 (InGaZn2) 3.62 -2.87 -2.49 -2.36 -2.57 0.99", "O 74 (InZn3) 3.73 -2.38 2.13 2.06 2.17 0.80", "O 134 (InZn3) 3.74 -3.15 -2.72 -2.56 -2.86 0.84", "O 84 (InGaZn2, was InGaZn) 3.84 4.70 2.34 2.19 2.46 0.73", "Zn 68 (4 O) 3.94 -10.7 -8.0 -8.2 -8.3 0.06", "O 103 (In2GaZn) 3.96 4.07 4.21 4.01 4.33 0.30"]}, "run_times": ["r²SCAN ground state, with core levels and field gradients, in VASP, 2 runs (162 to 163 atoms): 581 to 604 s each on 16 vCPUs (AMD EPYC).", "LAK ground state, with core levels and field gradients, in VASP (163 atoms): 1,038 s on 16 vCPUs (Intel Xeon).", "HSE06 ground state, with core levels and field gradients, in VASP (163 atoms): 4,136 s on 16 vCPUs (AMD EPYC)."]}